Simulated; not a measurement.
{"formula": "V3Rh", "space_group": "Immm", "property": "plasma frequency and Fermi velocity", "method": {"name": "r²SCAN", "program": "The DFT code and BoltzTraP2 26.3.1", "known_error": "In our tests on 28 metals, its plasma frequencies missed the measured ones by 13% in the median and were mostly too high, most of all in the magnets Fe and FeSn, at 1.7 and 2.6 times the measured."}, "notes": ["BoltzTraP2 interpolated the bands from 2142 irreducible k-points. The sums over the Fermi surface are at 300 K, without spin–orbit coupling. The plasma frequency is Drude's, unscreened. All electrons are taken to have one mean free path λ, which isn't calculated. Correlations that make electrons heavier are left out.", "These are the figures of the magnetic order that is given, and can change much with that order."], "caution": "The crystal's structure or ground state is in some doubt; see the notes after the results.", "structure": {"cell": {"a": 2.953, "b": 4.253, "c": 8.439}, "sites": [["V", "2a", 0, 0, 0], ["V", "4j", 0.5, 0, 0.2452], ["Rh", "2c", 0.5, 0.5, 0]], "relaxed_in": "r²SCAN", "starting_structure": "a calculated one from the Alexandria database"}, "values": {"plasma_frequency_eV": 3.92, "rms_fermi_velocity_1e5_m_per_s": 3.13, "resistivity_times_mean_free_path_1e-16_ohm_m2": 11.3, "lowest_plasma_frequency_eV": 3.47, "highest_plasma_frequency_eV": 4.19, "resistivity_times_mean_free_path_along_best_axis_1e-16_ohm_m2": 9.69, "resistivity_times_mean_free_path_along_worst_axis_1e-16_ohm_m2": 14.8}, "ground_state": {"method": "r²SCAN", "program": "dft", "energy_above_hull_meV_per_atom": 70, "magnetic_order": "antiferromagnetic", "kind_of_order_is_decided_in_this_method": false}, "notes_on_the_results": {"notes": ["The plasma frequency is 4.19 eV along a, 4.06 along b and 3.47 along c, with a root mean square of 3.92. On their own k-mesh, these sums have 0.80 states per eV and atom at the Fermi level.", "The resistivity times λ is 9.69 × 10⁻¹⁶ Ω m² along a, 10.6 along b and 14.8 along c, with a harmonic mean of 11.3.", "The remaining notes are on the crystal's structure and ground state.", "The crystal lies 70 meV per atom above another structure of this formula, a measured one (COD 1538188) in space group Pm-3n.", "The magnetic order is undecided, since the lowest states are too close to rank with confidence. DFT often gives a metal weak moments that the real one lacks, so this one's may not be real."]}, "run_times": {"this_property": ["r²SCAN single point with band energies, 10 runs (8 atoms, 2,048 k-points, spin-polarised): from 15 s (bands at 408 k-points) to 45 s (bands at 714 k-points) on 16 vCPUs, summing to 5.2 min.", "BoltzTraP2, band interpolation and Boltzmann transport, 4 runs (8 atoms, 18 bands): from 7 s (132 irreducible k-points) to 38 s (2,142 irreducible k-points) on 4 vCPUs (AMD EPYC), summing to 64 s.", "Together these used 87 vCPU-minutes."]}}